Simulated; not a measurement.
{"formula": "TiPd5Pt6", "space_group": "Immm", "property": "optical response and colour of a metal", "method": {"name": "r²SCAN", "program": "dft", "known_error": "In our tests on 21 metals, its reflectance near 633 nm missed the measured one by 4 percentage points in the median, but by 19 to 28 in copper, TiN and AuAl₂, and in an earlier test by 38 in VN."}, "notes": ["The spectrum is that of independent particles, without local fields or spin–orbit coupling. The free electrons' damping isn't calculated, but taken as 0.1 eV. The transitions between bands are smeared by 0.1 eV, and their lifetimes, which would smooth peaks and dips, are left out.", "A reflectance is a flat surface's at normal incidence, and the colour is that of its mirror reflection in daylight. They and ε are means over polarisations. The film is free-standing and has that mean ε, and the sunlight is AM1.5G. The sphere is far smaller than the wavelength, and a value for a range is a mean over photon energy.", "The lowest plasmon is taken as the first energy at which ε₁ rises through zero with an ε₂ under 2, or under 5 if that zero is sharp."], "values": {"unscreened_plasma_energy_of_free_electrons_eV": 4.15, "least_unscreened_plasma_energy_over_polarisations_eV": 3.98, "polarisation_of_plasmon_and_onset": "along a", "lowest_plasmon_eV": null, "interband_onset_eV": null, "reflectance_percent": {"450 nm": 68, "550 nm": 71, "633 nm": 72, "650 nm": 72}, "permittivity_at_633_nm": {"ε1": -18, "ε2": 30}, "interband_ε2": {"0.5 eV": 152, "0.75 eV": 95, "1 eV": 64, "1.25 eV": 48, "1.5 eV": 40, "2 eV": 29, "3 eV": 14, "5 eV": 4.8}, "plasmonic_quality_−ε1/ε2_at_633_nm": 0.61, "colour_CIELAB": {"L*": 87, "a*": 0, "b*": 2, "C*": 2}, "sunlight_absorbed_by_an_opaque_piece_percent": 26, "daylight_through_a_10_nm_film_percent": 15, "width_of_hyperbolic_range_eV": 0.0, "absorption_of_a_small_sphere_in_water_um2_per_um3": {"400 to 700 nm": 11, "700 to 1350 nm": 2.7}, "mean_interband_ε2_from_800_to_2500_nm": 73}, "structure": {"cell": {"a": 3.889, "b": 7.902, "c": 11.737}, "sites": [["Ti", "2a", 0, 0, 0], ["Pd", "2d", 0.5, 0, 0.5], ["Pd", "4i", 0, 0, 0.3359], ["Pd", "4j", 0.5, 0, 0.1651], ["Pt", "4h", 0, 0.2591, 0.5], ["Pt", "8l", 0, 0.2457, 0.165]], "relaxed_in": "r²SCAN", "starting_structure": "a calculated one from the Alexandria database"}, "ground_state": {"method": "r²SCAN", "program": "dft", "energy_above_hull_meV_per_atom": 4, "magnetic_order": "none"}, "notes_on_the_results": {"notes": ["The free electrons' plasma energy is 4.15 eV (4.4 along a, 4.0 along b and 4.0 along c). The plasmon is given for light polarised along a, where the crystal conducts best. That polarisation's ε₁ first rises through zero at 8.19 eV, but with an ε₂ of 2.7 that is too damped to count as a plasmon. With such a loss a zero counts only if its width is under a fifth of its energy, and this one's width is 5.41 eV. That polarisation has no plasmon up to 24 eV.", "For light polarised along a, the ε₂ of the transitions between bands is already over 1 at 0.3 eV, the lowest energy that is looked at, so no onset is given.", "At 633 nm, depending on the polarisation, it reflects 74% along a, 70% along b and 73% along c, a contrast of 4 points.", "The absorption of a small sphere of it in water has no strong, clear peak between 0.5 and 5 eV, but rises to 110 μm² per μm³ by 5 eV. The sphere's plasmon needs ε₁ near −3.5 and a small ε₂."]}, "run_times": {"this_property": ["r²SCAN single point with independent-particle optics (12 atoms, 324 k-points, 162-point k-mesh for the optics, 223 bands, k·p interpolation between the k-points): 4.0 min on 4 vCPUs (AMD EPYC)."]}}